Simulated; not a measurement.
{"formula": "Ti4O3N", "space_group": "Pm-3m", "property": "surface energy and work function", "of": {"face": "(2 1 0)", "terminations": ["half a plane of Ti2O2, with Ti2ON at 0.95 Å beneath it as cut", "half a plane of Ti2O2, with Ti2ON at 0.95 Å beneath it as cut"]}, "method": {"name": "r²SCAN on a slab", "program": "dft", "known_error": "In our r²SCAN tests on four faces of Fe and Ni, work functions were 0.25 to 1.0 eV too low, and Fe's mean surface energy matched measurement; other magnets' are untested."}, "notes": ["Those differ slightly, which adds to the error of any difference between the runs, and can by itself fail a check.", "The slab was started in the crystal's magnetic order, and no other was tried at the face.", "The surface stress is rough: in our test on one face of a metal, it went from 0.8 to 1.9 N/m with the mesh and the thickness.", "The moments are sizes, for each element's outermost atoms, however deep those lie. Each is within a sphere whose radius is about 0.4 of its atom's shortest bond, so a change in that bond at the face changes the value by that alone.", "The cut leaves half of one plane on each side, and a face that ends in a whole plane can have very different values.", "The cut breaks 22.2 Ti–O (2.13 Å) and 7.4 Ti–N (2.13 Å) bonds per nm², for the two new faces together.", "The slab's two sides end in the same planes, but their atoms may lie differently, so its energy and stress are their means, and any pair of numbers has one for each.", "The slab is bare and stoichiometric. A learned potential (PET-OMat) chose its cut and starting positions, from which r²SCAN relaxed it, with its middle held. A reconstruction may have been missed, and no other thickness was tried.", "The remaining notes are on the crystal's structure and ground state.", "Without a U, r²SCAN can turn an insulating oxide or halide with moments into a metal.", "r²SCAN can give a metal moments that are too large, or that the real one lacks, and can choose the wrong order."], "caution": "Some of these results are doubtful; see the notes after them.", "values": {"mean_surface_energy_J_per_m2": null, "work_function_eV": [3.12, 3.13], "mean_tensile_surface_stress_averaged_over_directions_N_per_m": 3.2, "outer_atoms_move_out_from_slab_middle_A": [{"Ti": -0.24, "O": 0.02}, {"Ti": -0.28, "O": -0.07}], "moment_within_spheres_of_topmost_atoms_μB": [{"Ti": 0.35}, {"Ti": 0.34}], "their_moment_within_spheres_in_the_crystal_μB": [{"Ti": 0.71}, {"Ti": 0.3}]}, "structure": {"cell": {"a": 4.262}, "sites": [["Ti", "1a", 0, 0, 0], ["Ti", "3c", 0, 0.5, 0.5], ["O", "3d", 0.5, 0, 0], ["N", "1b", 0.5, 0.5, 0.5]], "relaxed_in": "r²SCAN", "starting_structure": "an ordered model of a disordered alloy, made by putting other elements into a structure from the Materials Project or the Crystallography Open Database and relaxing it with the learned potential PET-OMat", "slab": {"atoms": 48, "thickness_A": 11.4, "surface_cell": {"a": 4.26, "b": 9.53, "gamma": 90.0}}}, "ground_state": {"method": "r²SCAN", "program": "dft", "energy_above_hull_meV_per_atom": 207, "magnetic_order": "ferrimagnetic"}, "notes_on_the_results": {"notes": ["Relaxed in a learned potential, the crystal would itself distort in this face's cell. That may have lowered the surface energy by up to 0.22 J/m², so it isn't given as a value. The slab's free planes may have distorted too, so its other values are less sure.", "Another cut of this face, which the learned potential puts about as low or lower, wasn't calculated to the end or failed a check."]}, "run_times": {"this_property": ["The learned potential PET-OMat, first guess at the structure, which DFT may not use (8 atoms): 7 s on 4 vCPUs (AMD EPYC).", "The learned potential PET-OMat, screening and relaxations of candidate slabs, 3 runs (at most 96 atoms): from 45 s (1 face) to 68 s (7 faces) on 16 vCPUs, summing to 2.8 min.", "r²SCAN relaxation in a fixed cell, 3 runs (spin-polarised, cell with vacuum): from 32 s (24 atoms, 81 k-points, 6 steps) to 7.7 min (48 atoms, 36 k-points, 7 steps) on 16 vCPUs, summing to 11 min.", "r²SCAN single point, 2 runs (spin-polarised, cell with vacuum): 30 s (24 atoms, 169 k-points) and 2.1 min (32 atoms, 117 k-points) on 16 vCPUs (AMD EPYC).", "r²SCAN single point, 3 runs (8 atoms, spin-polarised): from 31 s (2,704 k-points) to 91 s (2,652 k-points) on 4 vCPUs (AMD EPYC), summing to 3.3 min.", "r²SCAN relaxation in a fixed cell (48 atoms, 36 k-points, spin-polarised, cell with vacuum, 10 steps): 31 min on 16 vCPUs (AMD EPYC).", "r²SCAN single point, 2 runs (48 atoms, 78 k-points, spin-polarised, cell with vacuum): 14 to 19 min each on 16 vCPUs (AMD EPYC).", "Together these used 22 vCPU-hours.", "These runs were for 4 cuts of its faces together."]}}